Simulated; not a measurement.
{"formula": "Sr2Sn2Bi", "space_group": "P4/mbm", "property": "relaxed structure and formation energy", "method": {"name": "r²SCAN+rVV10", "program": "dft"}, "notes": ["A learned potential took the relaxation's first steps, and DFT finished it. No distortion of lower symmetry was looked for, except any that an order of spins or orbitals brings, so the crystal may be unstable against one.", "The values with spin–orbit coupling rest on a further run, with no atom moved. All the others leave it out.", "The hull is built from a list of measured and predicted phases of these elements, in the same method. Most of those were relaxed by a learned potential and then loosely by DFT, which in a few left the potential's cell as it was.", "Without spin–orbit coupling, which lowers free atoms of Tl, Pb, Bi and Po, the cohesive energy is too high.", "The states at the Fermi level are averaged over about 0.1 eV.", "The formation energy is relative to fcc Sr (ferromagnetic in r²SCAN+rVV10, unlike the real metal; the moments lower that metal by about 8 meV per Sr atom), grey Sn and rhombohedral Bi.", "Our list of phases has no other structure of this formula, so none was compared."], "structure": {"cell": {"a": 8.265, "c": 4.84}, "sites": [["Sr", "4g", 0.1765, 0.6765, 0], ["Sn", "4h", 0.3777, 0.8777, 0.5], ["Bi", "2b", 0, 0, 0.5]], "relaxed_in": "r²SCAN+rVV10", "before_relaxation": {"source": "a calculated one from the Alexandria database", "space_group": "P4/mbm", "cell": {"a": 8.356, "c": 4.868}, "sites": [["Sr", "4g", 0.1758, 0.6758, 0], ["Sn", "4h", 0.377, 0.877, 0.5], ["Bi", "2b", 0, 0, 0.5]]}}, "values": {"formation_energy_eV_per_atom": -0.727, "energy_above_hull_meV_per_atom": 57, "cohesive_energy_eV_per_atom": 3.4, "band_gap_eV": 0.0, "states_at_fermi_level_per_eV_per_atom": 0.26, "unenhanced_sommerfeld_coefficient_mJ_per_K2_per_mol_of_atoms": 0.62, "density_g_per_cm3": 6.24, "volume_Å3_per_atom": 33.06, "magnetic_order": "none", "formation_energy_with_spin_orbit_eV_per_atom": -0.725, "band_gap_with_spin_orbit_eV": 0.0, "states_at_fermi_level_with_spin_orbit_per_eV_per_atom": 0.26, "dimensions_of_bonding": 3, "is_polar": false, "nearest_neighbours_Å": {"Sn–Sn": 2.86, "Sn–Bi": 3.28, "Sr–Sn": 3.37}, "neighbours": {"Sr": "6 Sn (2 at 3.37 and 4 at 3.49 Å) and 4 Bi at 3.89 Å", "Sn": "1 Sn at 2.86 Å, 2 Bi at 3.28 Å and 6 Sr (2 at 3.37 and 4 at 3.49 Å)", "Bi": "4 Sn at 3.28 Å and 8 Sr at 3.89 Å"}, "lowest_mixture_of_other_formulas": [{"formula": "Sr3Sn4Bi", "space_group": "I4/mcm", "share_of_atoms": 0.8, "formation_energy_eV_per_atom": -0.726, "structure_is_from": "the Materials Project"}, {"formula": "Sr11Bi10", "space_group": "I4/mmm", "share_of_atoms": 0.162, "formation_energy_eV_per_atom": -1.06, "structure_is_from": "the Materials Project"}, {"formula": "Sr2Bi3", "space_group": "Pnna", "share_of_atoms": 0.038, "formation_energy_eV_per_atom": -0.855, "structure_is_from": "the Materials Project"}], "energy_above_that_mixture_meV_per_atom": 57}, "notes_on_the_results": {"notes": ["The relaxed crystal is itself among the listed phases, one from Alexandria.", "No moments survive from a start with parallel spins.", "Its electrons could fill whole bands, but these overlap the next by at least 1.59 eV."], "on_the_method": {"known_error": "On compounds with a large volume per atom in our tests, it missed measured formation enthalpies by 0.06 eV per atom and volumes by 1.7% on average. Its competing phases and elements may have used any of our builds. Put on one zero, their energies agreed within 0.13 meV per atom in nine of ten, but about one magnetic run in fifty ended in another state."}}, "run_times": {"relaxation_and_ground_state": ["The learned potential PET-MAD, first guess at the structure, which DFT may not use (10 atoms): 16 s on 4 vCPUs (AMD EPYC).", "r²SCAN+rVV10 single point, 4 runs (10 atoms): from 12 s (90 k-points, light settings) to 20 s (252 k-points) on 4 vCPUs (AMD EPYC), summing to 60 s.", "r²SCAN+rVV10 relaxation (10 atoms, 128 k-points, 4 steps): 13 s on 16 vCPUs (AMD EPYC).", "r²SCAN+rVV10 single point with band energies (10 atoms, 128 k-points, bands at 98 k-points): 13 s on 16 vCPUs (AMD EPYC).", "r²SCAN+rVV10 single point with density of states (10 atoms, 54 k-points, 432-point k-mesh for the density of states): 6 s on 16 vCPUs (AMD EPYC).", "r²SCAN+rVV10+SOC single point with density of states (10 atoms, 54 k-points, 432-point k-mesh for the density of states): 21 s on 16 vCPUs (AMD EPYC).", "Together these used 19 vCPU-minutes."]}}